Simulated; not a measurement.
{"series": "β-Hydride elimination from X in SnX2, in the gas", "what_changes": "the ligand X", "about": "These values are gathered from the members' own records, and the series may have further members that aren't given here. A pair of members is compared in the methods that have both. The methods disagree on it if two put it in opposite orders, each by more than any stated margin, and it's otherwise too close to tell if one is within that margin. Signs are counted likewise. A percentage is null where the mean size is within the margin. Agreement between methods doesn't show that they're right.", "quantities": [{"quantity": "the reaction's enthalpy at 298 K, in kJ/mol", "methods_and_checks": ["Single points, in Gaussian bases, on PBE0-D3(BJ) structures, with shared vibrational and spin–orbit terms. CCSD(T) is in a triple-zeta basis, with MP2's correction to quadruple zeta. A member may never have been made. The check that follows covers only the members that are marked as within it. On 16 measured enthalpies of reductive elimination (of H2, CH4, SiH4 or a halogen, mostly from groups 13 and 14), ωB97M-V is off by a mean of 11 kJ/mol (3.7%), and passes the marks that were set beforehand."], "members": [{"member": "SnEt2 (X = Et)", "ωB97M-V": 107.2, "PBE0-D3(BJ)": 121.7, "r²SCAN-D4": 114.2, "ωB97M(2)": 110.8, "CCSD(T)": 106.8}, {"member": "Sn(NMe2)2 (X = NMe2, dimethylamido)", "ωB97M-V": 124.5, "PBE0-D3(BJ)": 134.6, "r²SCAN-D4": 132.6, "ωB97M(2)": 128.8, "CCSD(T)": 123.8}, {"member": "Sn(NEtMe)2 (X = NEtMe, ethylmethylamido)", "ωB97M-V": 107.2, "PBE0-D3(BJ)": 114.3, "r²SCAN-D4": 111.8, "ωB97M(2)": 112.3, "CCSD(T)": 109.6}, {"member": "Sn(NEt2)2 (X = NEt2, diethylamido)", "ωB97M-V": 100.5, "PBE0-D3(BJ)": 107.4, "r²SCAN-D4": 104.6, "ωB97M(2)": 105.1, "CCSD(T)": 103.4}, {"member": "Sn(OMe)2 (X = OMe, methoxo)", "ωB97M-V": 171.8, "PBE0-D3(BJ)": 179.7, "r²SCAN-D4": 184.6, "ωB97M(2)": 175.7, "CCSD(T)": 171.4}, {"member": "Sn(OEt)2 (X = OEt, ethoxo)", "ωB97M-V": 149.2, "PBE0-D3(BJ)": 153.9, "r²SCAN-D4": 157.5, "ωB97M(2)": 154.6, "CCSD(T)": 152.9}, {"member": "Sn(OiPr)2 (X = OiPr, isopropoxo)", "ωB97M-V": 136.2, "PBE0-D3(BJ)": 138.6, "r²SCAN-D4": 142.1, "ωB97M(2)": 143.1, "CCSD(T)": 142.7}], "agreement": {"margin": 4.0, "all methods": {"on_each_member's_sign": {"agree": 7, "disagree": 0}, "on_each_pair's_order": {"agree": 18, "disagree": 0, "too_close_to_tell": 3}}, "PBE0-D3(BJ) against ωB97M-V": {"on_each_member's_sign": {"agree": 7, "disagree": 0}, "on_each_pair's_order": {"agree": 19, "disagree": 0, "too_close_to_tell": 2}, "mean_difference": 7.66, "mean_absolute_difference_as_percent_of_the_mean_size": 6.0, "mean_absolute_difference_in_changes_between_members_as_percent_of_their_mean_size": 14.7}, "r²SCAN-D4 against ωB97M-V": {"on_each_member's_sign": {"agree": 7, "disagree": 0}, "on_each_pair's_order": {"agree": 20, "disagree": 0, "too_close_to_tell": 1}, "mean_difference": 7.26, "mean_absolute_difference_as_percent_of_the_mean_size": 5.7, "mean_absolute_difference_in_changes_between_members_as_percent_of_their_mean_size": 10.9}, "ωB97M(2) against ωB97M-V": {"on_each_member's_sign": {"agree": 7, "disagree": 0}, "on_each_pair's_order": {"agree": 20, "disagree": 0, "too_close_to_tell": 1}, "mean_difference": 4.83, "mean_absolute_difference_as_percent_of_the_mean_size": 3.8, "mean_absolute_difference_in_changes_between_members_as_percent_of_their_mean_size": 4.2}, "CCSD(T) against ωB97M-V": {"on_each_member's_sign": {"agree": 7, "disagree": 0}, "on_each_pair's_order": {"agree": 19, "disagree": 0, "too_close_to_tell": 2}, "mean_difference": 2.0, "mean_absolute_difference_as_percent_of_the_mean_size": 1.9, "mean_absolute_difference_in_changes_between_members_as_percent_of_their_mean_size": 10.1}}}, {"quantity": "the saddle point's enthalpy over the separate reactants at 298 K, in kJ/mol", "methods_and_checks": ["Single points, in Gaussian bases, on PBE0-D3(BJ) structures, with shared vibrational and spin–orbit terms. CCSD(T) is in a triple-zeta basis, with MP2's correction to quadruple zeta. A member may never have been made. The check that follows covers only the members that are marked as within it. A check on 9 measured activation energies (of β-hydride elimination from alkyls of B, Al and Ga, and of the decay of SiH4, Si2H6 and GeH4) missed its marks, as only 5 gave a saddle in PBE0. With ωB97M-V added for such saddles, 9 of the same cases give one, and ωB97M-V is off by a mean of 10 kJ/mol (6.3%), and most on Si2H6, whose saddle lies under its products. Its changes between like molecules are 83% off, and too few are clear for a verdict."], "members": [{"member": "SnEt2 (X = Et)", "note": "In enthalpy the saddle lies below the separate products, so parting those takes more than this barrier.", "ωB97M-V": 86.1, "PBE0-D3(BJ)": 80.9, "r²SCAN-D4": 66.4, "ωB97M(2)": 85.4, "CCSD(T)": 83.9}, {"member": "Sn(NMe2)2 (X = NMe2, dimethylamido)", "ωB97M-V": 141.3, "PBE0-D3(BJ)": 138.2, "r²SCAN-D4": 130.8, "ωB97M(2)": 145.2, "CCSD(T)": 141.9}, {"member": "Sn(NEtMe)2 (X = NEtMe, ethylmethylamido)", "ωB97M-V": 130.6, "PBE0-D3(BJ)": 127.3, "r²SCAN-D4": 118.7, "ωB97M(2)": 135.8, "CCSD(T)": 134.0}, {"member": "Sn(NEt2)2 (X = NEt2, diethylamido)", "ωB97M-V": 116.8, "PBE0-D3(BJ)": 115.2, "r²SCAN-D4": 106.0, "ωB97M(2)": 122.5, "CCSD(T)": 121.5}, {"member": "Sn(OMe)2 (X = OMe, methoxo)", "note": "In enthalpy the saddle lies below the separate products, so parting those takes more than this barrier.", "ωB97M-V": 142.7, "PBE0-D3(BJ)": 148.6, "r²SCAN-D4": 148.1, "ωB97M(2)": 148.7, "CCSD(T)": 145.6}, {"member": "Sn(OEt)2 (X = OEt, ethoxo)", "note": "In enthalpy the saddle lies below the separate products, so parting those takes more than this barrier.", "ωB97M-V": 123.6, "PBE0-D3(BJ)": 119.5, "r²SCAN-D4": 112.9, "ωB97M(2)": 129.6, "CCSD(T)": 129.0}, {"member": "Sn(OiPr)2 (X = OiPr, isopropoxo)", "note": "In enthalpy the saddle lies below the separate products, so parting those takes more than this barrier.", "ωB97M-V": 108.3, "PBE0-D3(BJ)": 102.4, "r²SCAN-D4": 94.9, "ωB97M(2)": 114.7, "CCSD(T)": 114.5}], "agreement": {"margin": 4.0, "all methods": {"on_each_member's_sign": {"agree": 7, "disagree": 0}, "on_each_pair's_order": {"agree": 20, "disagree": 0, "too_close_to_tell": 1}}, "PBE0-D3(BJ) against ωB97M-V": {"on_each_member's_sign": {"agree": 7, "disagree": 0}, "on_each_pair's_order": {"agree": 20, "disagree": 0, "too_close_to_tell": 1}, "mean_difference": -2.47, "mean_absolute_difference_as_percent_of_the_mean_size": 3.4, "mean_absolute_difference_in_changes_between_members_as_percent_of_their_mean_size": 17.5}, "r²SCAN-D4 against ωB97M-V": {"on_each_member's_sign": {"agree": 7, "disagree": 0}, "on_each_pair's_order": {"agree": 20, "disagree": 0, "too_close_to_tell": 1}, "mean_difference": -10.2, "mean_absolute_difference_as_percent_of_the_mean_size": 9.7, "mean_absolute_difference_in_changes_between_members_as_percent_of_their_mean_size": 33.0}, "ωB97M(2) against ωB97M-V": {"on_each_member's_sign": {"agree": 7, "disagree": 0}, "on_each_pair's_order": {"agree": 20, "disagree": 0, "too_close_to_tell": 1}, "mean_difference": 4.64, "mean_absolute_difference_as_percent_of_the_mean_size": 4.0, "mean_absolute_difference_in_changes_between_members_as_percent_of_their_mean_size": 10.5}, "CCSD(T) against ωB97M-V": {"on_each_member's_sign": {"agree": 7, "disagree": 0}, "on_each_pair's_order": {"agree": 20, "disagree": 0, "too_close_to_tell": 1}, "mean_difference": 3.0, "mean_absolute_difference_as_percent_of_the_mean_size": 3.0, "mean_absolute_difference_in_changes_between_members_as_percent_of_their_mean_size": 14.7}}}]}